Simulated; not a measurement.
{"formula": "Pb2CdCl6", "space_group": "Pnnm", "property": "Bader charges", "method": {"name": "r²SCAN+rVV10, with Bader's analysis of the density", "program": "our DFT code", "known_error": "In our tests on over 100 crystals, our DFT code's and VASP's mean charges of an element differed by 0.01 e in the median, and by about 0.3 e at most, in perchlorates, where our DFT code's match a calculation with all the electrons."}, "notes": ["A Bader charge is not an oxidation state: in a salt it's usually smaller, and in an alloy it also counts how the atoms share the space.", "Our own script averages the atoms' charges, and gives any maximum of the density on a bond between two like atoms of a non-metal or metalloid to those atoms.", "The values leave out spin–orbit coupling.", "The remaining notes are on the crystal's structure and ground state.", "Without spin–orbit coupling, the gap in r²SCAN+rVV10 of a halide of Tl or Pb is typically about 10% too narrow.", "With spin–orbit coupling a gap in r²SCAN+rVV10 is usually too narrow, so it needn't be nearer the real one than the gap without."], "values": {"mean_charges_e": {"Pb": 1.35, "Cd": 1.23, "Cl": -0.65}, "mean_basin_volumes_Å3": {"Pb": 24.4, "Cd": 15.9, "Cl": 33.3}}, "structure": {"cell": {"a": 6.303, "b": 7.113, "c": 12.075}, "sites": [["Pb", "4e", 0, 0, 0.1765], ["Cd", "2c", 0, 0.5, 0], ["Cl", "4g", 0.231, 0.1906, 0], ["Cl", "8h", 0.2402, 0.6593, 0.152]], "relaxed_in": "r²SCAN+rVV10", "starting_structure": "a calculated one from the Alexandria database"}, "ground_state": {"method": "r²SCAN+rVV10", "program": "our DFT code", "energy_above_hull_meV_per_atom": 62, "magnetic_order": "none"}, "notes_on_the_results": {"notes": ["The basins leave out 2% of the cell, where the density is under 0.001 electrons per bohr³."]}, "run_times": {"this_property": ["Our DFT code, r²SCAN+rVV10 single point with Bader charges (18 atoms, 72 k-points): 21 s on 16 vCPUs (Intel Xeon)."]}}